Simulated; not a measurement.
{"formula": "CaZnSiO4", "space_group": "Cmcm", "property": "relaxed structure and formation energy", "method": {"name": "r²SCAN", "program": "dft", "known_error": "On oxides and halides in our tests, it missed measured formation enthalpies by 0.07 eV per atom and volumes by 1% on average. Its competing phases and elements may have used one too. Put on one zero, their energies agreed within 0.13 meV per atom in nine of ten, but about one magnetic run in fifty ended in another state."}, "notes": ["A learned potential took the relaxation's first steps, and DFT finished it. No distortion of lower symmetry was looked for, except any that an order of spins or orbitals brings, so the crystal may be unstable against one.", "The hull is built from a list of measured and predicted phases of these elements, in the same method. Most of those were relaxed by a learned potential and then loosely by DFT, which in a few left the potential's cell as it was.", "A label such as O1 counts that element's sites, in the structure's order.", "The formation energy is relative to fcc Ca, hcp Zn, diamond Si and O₂ molecules.", "Our list of phases has no other structure of this formula, so none was compared.", "The gap in r²SCAN is typically 20 to 30% too narrow, by our tests."], "structure": {"cell": {"a": 5.976, "b": 9.013, "c": 6.248}, "sites": [["Ca", "4a", 0, 0, 0], ["Zn", "4c", 0, 0.3412, 0.25], ["Si", "4c", 0, 0.6389, 0.25], ["O", "8f", 0, 0.2577, 0.5357], ["O", "8g", 0.2147, 0.5234, 0.25]], "relaxed_in": "r²SCAN", "before_relaxation": {"source": "a calculated one from the Alexandria database", "space_group": "Cmcm", "cell": {"a": 6.039, "b": 9.139, "c": 6.32}, "sites": [["Ca", "4a", 0, 0, 0], ["Zn", "4c", 0, 0.3422, 0.25], ["Si", "4c", 0, 0.6392, 0.25], ["O", "8f", 0, 0.2571, 0.5365], ["O", "8g", 0.2153, 0.5245, 0.25]]}}, "values": {"formation_energy_eV_per_atom": -2.754, "energy_above_hull_meV_per_atom": 54, "cohesive_energy_eV_per_atom": 5.55, "band_gap_eV": 3.69, "gap_is_direct": false, "least_direct_gap_eV": 3.72, "density_g_per_cm3": 3.9, "volume_Å3_per_atom": 12.02, "magnetic_order": "none", "dimensions_of_bonding": 3, "is_polar": false, "nearest_neighbours_Å": {"Si–O": 1.63, "Zn–O": 1.94, "Ca–O": 2.32}, "neighbours": {"Ca": "6 O (4 at 2.32 and 2 at 2.33 Å) [CaO₆ octahedron, angles 86 to 94°]", "Zn": "4 O (2 at 1.94 and 2 at 2.08 Å) [ZnO₄, with angles of 76, 108 and 134°]", "Si": "4 O (2 at 1.63 and 2 at 1.65 Å) [SiO₄ tetrahedron, angles 102 to 111°]", "O1": "1 Si at 1.63 Å, 1 Zn at 1.94 Å (Si–O–Zn 122°) and 1 Ca at 2.33 Å", "O2": "1 Si at 1.65 Å, 1 Zn at 2.08 Å and 2 Ca at 2.32 Å"}, "shortest_distances_of_other_pairs_Å": {"Zn–Si": 2.68, "Ca–Ca": 3.12, "Ca–Zn": 3.45, "Ca–Si": 3.6}, "lowest_mixture_of_other_formulas": [{"formula": "CaSiO3", "space_group": "P-1", "share_of_atoms": 0.714, "formation_energy_eV_per_atom": -3.277, "structure_is_from": "the Materials Project"}, {"formula": "ZnO", "space_group": "P6_3mc", "share_of_atoms": 0.286, "formation_energy_eV_per_atom": -1.636, "structure_is_from": "the Materials Project"}], "energy_above_that_mixture_meV_per_atom": 54}, "notes_on_the_results": {"notes": ["Through its 6 O, Ca shares edges with 2 Ca, and corners with 6 Zn and 6 Si. Through its 4 O, Zn shares an edge with 1 Si, and corners with 6 Ca and 2 Si. Through its 4 O, Si shares an edge with 1 Zn, and corners with 6 Ca and 2 Zn.", "No moments survive from a start with parallel spins.", "The band gap is indirect, from the zone-boundary point k = (0, 1, 0) to Γ. The least direct gap lies at Γ. Here k is in the reciprocal axes of the conventional cell."]}, "run_times": {"relaxation_and_ground_state": ["The learned potential PET-MAD, first guess at the structure, which DFT may not use (14 atoms): 15 s on 4 vCPUs (AMD EPYC).", "r²SCAN single point, 2 runs (14 atoms): 12 s (60 k-points, spin-polarised) and 16 s (240 k-points) on 4 vCPUs (AMD EPYC).", "r²SCAN relaxation (14 atoms, 60 k-points, 5 steps): 14 s on 4 vCPUs (AMD EPYC).", "r²SCAN single point with band energies, 2 runs (14 atoms, 60 k-points): 9 s (bands at 8 k-points) and 20 s (bands at 76 k-points) on 4 vCPUs (AMD EPYC).", "Together these used 5.7 vCPU-minutes."]}}